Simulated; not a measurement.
{"formula": "GaSbTe3", "space_group": "P2_1/m", "property": "orbital make-up of the electronic states", "method": {"name": "r²SCAN+rVV10, with Löwdin's projections of the states", "program": "our DFT code", "known_error": "In our tests on 61 crystals, our DFT code and VASP agreed within 0.05 eV on a centre and 1 point on a share nine times in ten, but another choice of orbitals often changes a share by 10 to 60% of itself, and typically moves a centre by 0.1 eV, or by 0.3 for an early metal's d and 0.7 for a metal's p."}, "notes": ["Our DFT code projects the states on free atoms' orbitals, made orthogonal by Löwdin's method, and our own script averages over energy, so counts and shares are approximate.", "A shell's centre is the mean energy of the middle 80% of its filled states, over all its element's atoms, and its marks are the means around their 10% and 90% points. Its count includes its share of the bonds, so a formally empty shell has one too.", "Energies are from the valence-band top, and states are counted down to −17 eV. A shell may have gaps between its marks, so its centre is a mean and needn't be a level. Weight in a distant band can pull a mark far out, and the centre too.", "The shares of the highest filled and the lowest empty state are means over any states that are degenerate with them. Those within 0.3 eV can differ, since a flatter band nearby can outweigh that state.", "The rest of the states lies in shells that aren't named, such as most elements' outer s, or in no orbital, as between the atoms.", "These states are calculated without spin–orbit coupling, which would split Sb 5p and Te 5p.", "The remaining notes are on the crystal's structure and ground state.", "Without spin–orbit coupling, a narrow gap in r²SCAN+rVV10 of a compound of Sb, Te, Hg or Tl can be too wide as well as too narrow."], "structure": {"cell": {"a": 6.896, "b": 4.231, "c": 11.515, "beta": 98.62}, "sites": [["Ga", "2e", 0.0194, 0.25, 0.2578], ["Sb", "2e", 0.4421, 0.25, 0.8255], ["Te", "2e", 0.1213, 0.25, 0.6342], ["Te", "2e", 0.3933, 0.25, 0.3248], ["Te", "2e", 0.7932, 0.25, 0.0538]], "relaxed_in": "r²SCAN+rVV10", "starting_structure": "a calculated one from the Alexandria database"}, "values": {"filled_shells": {"Ga 4s": {"electrons_per_atom": 1.2, "centre_eV": -7.24, "lower_mark_eV": -12.2, "upper_mark_eV": -4.4}, "Ga 4p": {"electrons_per_atom": 1.9, "centre_eV": null, "lower_mark_eV": null, "upper_mark_eV": -1.8}, "Sb 5s": {"electrons_per_atom": 1.9, "centre_eV": -8.81, "lower_mark_eV": -12.5, "upper_mark_eV": -1.9}, "Sb 5p": {"electrons_per_atom": 2.7, "centre_eV": null, "lower_mark_eV": null, "upper_mark_eV": -1.8}, "Te 5s": {"electrons_per_atom": 1.8, "centre_eV": -11.11, "lower_mark_eV": -12.7, "upper_mark_eV": -6.4}, "Te 5p": {"electrons_per_atom": 4.2, "centre_eV": -2.63, "lower_mark_eV": -5.8, "upper_mark_eV": -0.8}}, "shares_within_0.3_eV_of_the_valence_band_top_percent": {"Te 5p": 79, "Sb 5s": 12, "Sb 5p": 3, "Ga 4p": 2, "Te 5s": 1, "Ga 4s": 1, "the rest": 2}, "shares_within_0.3_eV_of_the_conduction_band_bottom_percent": {"Te 5p": 44, "Sb 5p": 22, "Ga 4s": 20, "Ga 4p": 6, "Te 5s": 3, "Sb 5s": 1, "the rest": 4}, "shares_of_the_highest_filled_state_percent": {"Te 5p": 85, "Sb 5s": 13, "Sb 5p": 1, "the rest": 1}, "shares_of_the_lowest_empty_state_percent": {"Te 5p": 41, "Ga 4s": 26, "Sb 5p": 23, "Te 5s": 3, "Ga 4p": 2, "Sb 5s": 1, "the rest": 4}}, "ground_state": {"method": "r²SCAN+rVV10", "program": "our DFT code", "energy_above_hull_meV_per_atom": 45, "magnetic_order": "none"}, "notes_on_the_results": {"notes": ["Part of Ga 4p lies far down, among the s bands, which pull its lower mark down to −11.9 eV, and can pull its centre too, which comes out at −5.20 eV, so neither is given as a value.", "Part of Sb 5p lies far down, among the s bands, which pull its lower mark down to −9.1 eV, and can pull its centre too, which comes out at −3.82 eV, so neither is given as a value."]}, "run_times": {"this_property": ["Our DFT code, r²SCAN+rVV10 single point with density of states (10 atoms, 105 k-points, 520-point k-mesh for the density of states): 30 s on 16 vCPUs (AMD EPYC)."]}}